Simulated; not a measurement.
{"formula": "Sr5V3O12Br", "space_group": "P6_3/m", "property": "lattice thermal conductivity", "of": {"temperature_K": 300}, "method": {"name": "the phonons' Boltzmann equation with three-phonon, four-phonon and isotope scattering, and wave-like tunnelling between branches, on forces from r²SCAN", "program": "The DFT code, and phono3py 4.13, with our own scripts for the force constants, the four-phonon rates and the isotopes' scattering", "known_error": "In our test of r²SCAN near 300 K on 7 crystals with such strongly damped phonons, it was typically a factor of 1.4 from the measured value, and mostly too low. Our first tests had four-phonon rates from the quartic constants alone. With this record's method, on r²SCAN's or r²SCAN+rVV10's forces from the DFT code, 68 crystals' conductivities near 300 K lay a median of 12% above their measured values, and missed them by a factor of 1.3 on average. Most of those have no molecular ion."}, "notes": ["The crystal is taken as perfectly ordered, and any mixing of its elements on one kind of site, as in a solid solution, would usually lower the conductivity, and greatly if their masses differ widely.", "The conductivity is a mean over directions, for the perfect lattice as it is at 0 K, whether or not that survives to this temperature.", "The force constants were fitted to the forces in 34 randomly displaced supercells, with Born charges found by perturbation theory with r²SCAN.", "The strongest bonds set the cubic forces' share, which says little of a loosely held atom.", "The carriers' medians are weighted by the heat that each mode carries, and that of the free path needn't be the product of the other two. These medians follow whichever modes still carry the heat, so more scattering can raise them.", "Branches are counted from the lowest at each wavevector.", "The phonons' mesh has 125 wavevectors, and a listed mode's share of the heat is that of all its equivalent wavevectors together. The modes nearest Γ also stand for the longer waves that the mesh misses, so their shares, and those of the lowest frequencies, depend on the mesh.", "Tunnelling between branches is in the conductivity, and is left out of the shares of the heat and of the medians.", "An element's sites are numbered in the order in which the structure lists them.", "Wavevectors q are in the reciprocal axes of the conventional cell.", "The remaining notes are on the crystal's structure and ground state.", "In our tests on thirteen oxides of pentavalent V, the gap in r²SCAN was from 13% narrower than the measured one to 30% wider, and more often wider."], "caution": "Some of these results are doubtful; see the notes after them.", "values": {"conductivity_W_per_m_K": 1.1, "conductivity_by_axis_W_per_m_K": {"a": 0.95, "b": 0.95, "c": 1.3}, "isotopically_pure_conductivity_W_per_m_K": 1.1, "conductivity_in_100_nm_grains_W_per_m_K": 0.99, "conductivity_by_axis_within_one_100_nm_grain_W_per_m_K": {"a": 0.88, "b": 0.88, "c": 1.2}, "frequency_below_which_heat_is_carried_in_100_nm_grains_cm-1": {"50%": 51, "90%": 202}, "percent_of_heat_by_the_lowest_three_branches_in_100_nm_grains": 55, "lattice_thermal_diffusivity_mm2_per_s": 0.53, "isochoric_heat_capacity_MJ_per_m3_K": 2.02, "heat_carriers": {"median_free_path_nm": 8.2, "median_speed_km_per_s": 2.0, "median_lifetime_ps": 4.2, "percent_of_heat_capacity_that_carries_half_the_heat": 0.53}, "frequency_below_which_heat_is_carried_cm-1": {"50%": 44, "90%": 183}, "percent_of_heat_by_frequency_cm-1": {"0 to 50": 53, "50 to 100": 23, "100 to 150": 12, "150 to 200": 3, "200 to 250": 1, "250 to 300": 0, "300 to 350": 0, "350 to 400": 2, "over 400": 5}, "percent_of_heat_by_branch": {"1": 21, "2": 26, "3": 15, "4": 1, "5": 0, "6": 1, "7 to 126": 36}, "modes_that_carry_the_most_heat": [{"branch": 2, "at": "q = (1/5, 0, 0)", "equivalent_wavevectors": 6, "frequency_cm-1": 20, "speed_km_per_s": 2.7, "lifetime_ps": 14, "percent_of_heat": 8.7}, {"branch": 1, "at": "q = (1/5, 0, 0)", "equivalent_wavevectors": 6, "frequency_cm-1": 20, "speed_km_per_s": 2.6, "lifetime_ps": 15, "percent_of_heat": 8.4}, {"branch": 2, "at": "q = (1/5, 0, 1/5)", "equivalent_wavevectors": 12, "frequency_cm-1": 32, "speed_km_per_s": 2.5, "lifetime_ps": 6.2, "percent_of_heat": 6.7}, {"branch": 3, "at": "q = (0, 0, 1/5)", "equivalent_wavevectors": 2, "frequency_cm-1": 51, "speed_km_per_s": 5.0, "lifetime_ps": 6.4, "percent_of_heat": 6.5}, {"branch": 3, "at": "q = (1/5, 0, 0)", "equivalent_wavevectors": 6, "frequency_cm-1": 31, "speed_km_per_s": 3.7, "lifetime_ps": 5.4, "percent_of_heat": 6.1}, {"branch": 1, "at": "q = (1/5, 0, 1/5)", "equivalent_wavevectors": 12, "frequency_cm-1": 26, "speed_km_per_s": 2.0, "lifetime_ps": 4.7, "percent_of_heat": 3.3}, {"branch": 2, "at": "q = (0, 0, 1/5)", "equivalent_wavevectors": 2, "frequency_cm-1": 25, "speed_km_per_s": 2.7, "lifetime_ps": 9.1, "percent_of_heat": 2.6}, {"branch": 1, "at": "q = (0, 0, 1/5)", "equivalent_wavevectors": 2, "frequency_cm-1": 25, "speed_km_per_s": 2.7, "lifetime_ps": 9.1, "percent_of_heat": 2.6}], "heat_capacity_weighted_anharmonic_linewidth_percent_of_frequency": 4.9, "cubic_forces_at_classical_thermal_displacements_percent_of_harmonic": 15, "four_phonon_percent_of_heat_carrying_phonons_scattering": 14, "tunnelling_percent_of_conductivity": 47}, "structure": {"cell": {"a": 10.353, "c": 7.271}, "sites": [["Sr", "4f", "1/3", "2/3", 0.0035], ["Sr", "6h", 0.2611, 0.005, 0.25], ["V", "6h", 0.4103, 0.3744, 0.25], ["O", "6h", 0.1531, 0.6598, 0.25], ["O", "6h", 0.532, 0.1343, 0.25], ["O", "12i", 0.0964, 0.3568, 0.5627], ["Br", "2b", 0, 0, 0]], "relaxed_in": "r²SCAN", "starting_structure": "a calculated one from the Materials Project"}, "ground_state": {"method": "r²SCAN", "program": "dft", "energy_above_hull_meV_per_atom": 0, "magnetic_order": "none"}, "notes_on_the_results": {"notes": ["The isotopes' scattering is by Tamura's formula, with each atom's density of modes from our own sum over 7,936 wavevectors, in place of phono3py's widths.", "The four-phonon rates are our own sum of the golden rule. Beside the quartic constants, their amplitude has the cubic ones in second order, which cancel much of the quartic term where stiff bonds swing.", "Resonances, which the three-phonon rates already count, are subtracted from the four-phonon ones, and a rate that then falls below zero is set to zero.", "The conductivity would be 9% higher without four-phonon scattering, and unchanged in the relaxation-time approximation.", "Our own correction for the longest sound waves, which phono3py's mesh samples poorly, gives 10% of the conductivity.", "The grains' walls are taken to scatter every phonon. The conductivity in grains includes 0.50 W/(m K) of tunnelling, which was calculated again with the walls' scattering added to the modes' widths. The values by axis within one grain include tunnelling.", "Tunnelling isn't calculated again for the mean values without four-phonon scattering and with one isotope of each element, but is held at 0.50 W/(m K).", "By the fitted force constants, the lowest optical mode at Γ is 56 cm⁻¹, moving the atoms mostly along c, with 82% of its kinetic energy on Br and 11% on O; and the lowest mode of the waves that double the cell, at L, is 40 cm⁻¹, moving the atoms mostly perpendicular to c, with 45% of its kinetic energy on Sr (25% on Sr2 and 21% on Sr1), 39% on O (23% on O1) and 13% on V. Under 40 cm⁻¹ the fit can be off by tens of cm⁻¹, and can hide a weak instability. A mode can be low because its atoms are heavy, so these shares needn't show which atom is held most loosely.", "At 300 K its phonons are strongly damped. Heat then also shifts their frequencies, which is left out, and can change the value by a third or more.", "A separate calculation of its harmonic spectrum, by frozen waves, found no imaginary mode at its own wavevectors."]}, "run_times": {"this_property": ["Drawing of randomly displaced supercells: 2 s on 4 vCPUs (AMD EPYC).", "r²SCAN single point, 38 runs: from 13 s (168 atoms, 1 k-point) to 46 s (210 atoms, 2 k-points) on 16 vCPUs (AMD EPYC), summing to 16 min.", "r²SCAN DFPT permittivity and Born charges with their ground state (42 atoms, 36 k-points, further k-points of its own for the field's response): 55 s on 16 vCPUs (AMD EPYC).", "phono3py and our own script, phonon Boltzmann transport with three-phonon scattering and randomly sampled four-phonon processes, after a fit of force constants to given forces (42 atoms, 125 three-phonon q-points): 13 min on 16 vCPUs (Intel Xeon).", "Together these used 8.2 vCPU-hours."]}}